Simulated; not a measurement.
{"formula": "La2RhCuAu", "space_group": "P2_1/m", "property": "plasma frequency and Fermi velocity", "method": {"name": "r²SCAN", "program": "The DFT code and BoltzTraP2 26.3.1", "known_error": "In our tests on 28 metals, its plasma frequencies missed the measured ones by 13% in the median and were mostly too high, most of all in the magnets Fe and FeSn, at 1.7 and 2.6 times the measured."}, "notes": ["BoltzTraP2 interpolated the bands from 1794 irreducible k-points. The sums over the Fermi surface are at 300 K, without spin–orbit coupling. The plasma frequency is Drude's, unscreened. All electrons are taken to have one mean free path λ, which isn't calculated. Correlations that make electrons heavier are left out."], "values": {"plasma_frequency_eV": 2.92, "rms_fermi_velocity_1e5_m_per_s": 3.3, "resistivity_times_mean_free_path_1e-16_ohm_m2": 20.4, "lowest_plasma_frequency_eV": 2.76, "highest_plasma_frequency_eV": 3.12, "resistivity_times_mean_free_path_along_best_axis_1e-16_ohm_m2": 18.1, "resistivity_times_mean_free_path_along_worst_axis_1e-16_ohm_m2": 22.4}, "structure": {"cell": {"a": 7.254, "b": 4.336, "c": 7.702, "beta": 106.78}, "sites": [["La", "2e", 0.1429, 0.25, 0.3534], ["La", "2e", 0.2813, 0.25, 0.9416], ["Rh", "2e", 0.8679, 0.25, 0.9014], ["Cu", "2e", 0.5477, 0.25, 0.6499], ["Au", "2e", 0.6679, 0.25, 0.3447]], "relaxed_in": "r²SCAN", "starting_structure": "a calculated one from the Alexandria database"}, "ground_state": {"method": "r²SCAN", "program": "dft", "energy_above_hull_meV_per_atom": 75, "magnetic_order": "none"}, "notes_on_the_results": {"notes": ["The plasma frequency is 3.12 eV at 11° from [10−1], 2.88 along b and 2.76 at 8° from [101], with a root mean square of 2.92. On their own k-mesh, these sums have 0.70 states per eV and atom at the Fermi level.", "The resistivity times λ is 18.1 × 10⁻¹⁶ Ω m² at 10° from a, 21.2 along b and 22.4 at 10° from the normal to the ab plane, with a harmonic mean of 20.4."]}, "run_times": {"this_property": ["r²SCAN single point with band energies, 8 runs (10 atoms, 200 k-points): from 16 s (bands at 99 k-points) to 41 s (bands at 897 k-points) on 16 vCPUs (AMD EPYC), summing to 3.6 min.", "BoltzTraP2, band interpolation and Boltzmann transport, 4 runs (10 atoms, 6 bands): from 3 s (99 irreducible k-points) to 13 s (1,794 irreducible k-points) on 4 vCPUs (AMD EPYC), summing to 24 s.", "Together these used 59 vCPU-minutes."]}}